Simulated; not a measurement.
{"formula": "Sr2Pt2In", "space_group": "C2/c", "property": "optical response and colour of a metal", "method": {"name": "r²SCAN", "program": "dft", "known_error": "In our tests on 21 metals, its reflectance near 633 nm missed the measured one by 4 percentage points in the median, but by 19 to 28 in copper, TiN and AuAl₂, and in an earlier test by 38 in VN."}, "notes": ["The spectrum is that of independent particles, without local fields or spin–orbit coupling. The free electrons' damping isn't calculated, but taken as 0.1 eV. The transitions between bands are smeared by 0.1 eV, and their lifetimes, which would smooth peaks and dips, are left out.", "A reflectance is a flat surface's at normal incidence, and the colour is that of its mirror reflection in daylight. They and ε are means over polarisations. The film is free-standing and has that mean ε, and the sunlight is AM1.5G. The sphere is far smaller than the wavelength, and a value for a range is a mean over photon energy.", "The lowest plasmon is taken as the first energy at which ε₁ rises through zero with an ε₂ under 2, or under 5 if that zero is sharp. The strongest peak of energy loss can lie far higher. Over 8 eV ε₁ often grazes zero, so the plasmon can be many eV wide, and another zero could have counted. Its energy hasn't been tested against measurement."], "values": {"unscreened_plasma_energy_of_free_electrons_eV": 2.41, "least_unscreened_plasma_energy_over_polarisations_eV": 2.01, "polarisation_of_plasmon_and_onset": "in the direction in which the crystal conducts best", "lowest_plasmon_eV": 10.44, "interband_onset_eV": null, "reflectance_percent": {"450 nm": 49, "550 nm": 53, "633 nm": 55, "650 nm": 55}, "permittivity_at_633_nm": {"ε1": -2.6, "ε2": 16}, "interband_ε2": {"0.5 eV": 58, "0.75 eV": 36, "1 eV": 35, "1.25 eV": 29, "1.5 eV": 21, "2 eV": 15, "3 eV": 7.4, "5 eV": 5.5}, "plasmonic_quality_−ε1/ε2_at_633_nm": 0.17, "colour_CIELAB": {"L*": 78, "a*": 0, "b*": 4, "C*": 4}, "sunlight_absorbed_by_an_opaque_piece_percent": 44, "daylight_through_a_10_nm_film_percent": 31, "width_of_hyperbolic_range_eV": 0.0, "absorption_of_a_small_sphere_in_water_um2_per_um3": {"400 to 700 nm": 24, "700 to 1350 nm": 5.5}, "mean_interband_ε2_from_800_to_2500_nm": 34}, "structure": {"cell": {"a": 10.351, "b": 6.016, "c": 8.311, "beta": 103.2}, "sites": [["Sr", "8f", 0.1478, 0.1429, 0.1468], ["Pt", "8f", 0.1376, 0.3615, 0.502], ["In", "4e", 0, 0.6327, 0.25]], "relaxed_in": "r²SCAN", "starting_structure": "a measured one from the Crystallography Open Database"}, "ground_state": {"method": "r²SCAN", "program": "dft", "energy_above_hull_meV_per_atom": 0, "magnetic_order": "none"}, "notes_on_the_results": {"notes": ["The free electrons' plasma energy is 2.41 eV (2.9 at 11° from c, 2.2 at 24° from a and 2.0 along b). The plasmon is given for light polarised in the direction in which the crystal conducts best. That polarisation's ε₁ first rises through zero at 0.30 eV, but with an ε₂ of 148 that is too damped to count as a plasmon. The lowest zero that is sharp, or has little loss, is the plasmon at 10.44 eV.", "Up to 8 eV, the mean ε₂ of the transitions between bands has a local peak of 7.2 at 4.6 eV. For light polarised in the direction in which the crystal conducts best, the ε₂ of the transitions between bands is already over 1 at 0.3 eV, the lowest energy that is looked at, so no onset is given. A clear window, in which it stays under 1 just above the plasmon, is looked for only where the plasmon lies under 5 eV.", "At 633 nm, by axis, ε is −12 + 14i at 16° from c, 1.8 + 19i at 29° from a and 2.0 + 15i along b. Depending on the polarisation, the reflectance runs from 46 to 66%, a contrast of 20 points.", "The absorption of a small sphere of it in water has no strong, clear peak between 0.5 and 5 eV, but rises to 86 μm² per μm³ by 5 eV. The sphere's plasmon needs ε₁ near −3.5 and a small ε₂.", "From 0.3 eV, the lowest energy that is looked at, to 2.36 eV, ε₁ is negative for one polarisation and positive for another, and that is the widest of several such stretches. But to count as hyperbolic it has to be larger in size than ε₂ in both, and no such range is 0.05 eV wide. Within that stretch it comes nearest at 1.10 eV, where ε is −18 + 45i at 15° from c and 12 + 30i along b."]}, "run_times": {"this_property": ["r²SCAN single point with independent-particle optics (10 atoms, 240 k-points, 110 empty bands): 21 min on 16 vCPUs (AMD EPYC)."]}}